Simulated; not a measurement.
{"formula": "CaGe2O5", "space_group": "C2/c", "property": "point defect", "of": {"defect": "O vacancy", "site": ["O", "4e", 0, 0.0689, 0.25]}, "method": {"name": "r²SCAN supercell at one k-point, searched from several starting structures in PBEsol, corrected for its size, and set against HSE06's band edges", "program": "VASP 6.6.1, with our DFT code for the band edges and the permittivity, and pydefect 0.10.1 for the correction", "known_error": "Seven anion vacancies' levels were 0.6 eV from measured ones on average; formation energies were 0.5 eV off for Schottky and Frenkel pairs, nearly all in halides, and a like calculation of neutral oxygen vacancies was 0.8 eV off."}, "notes": ["The remaining notes are on the crystal's structure and ground state.", "A measured crystal that otherwise matches it is reported with a distortion to a lower symmetry, which the calculated one lacks.", "The gap in r²SCAN is typically 20 to 30% too narrow, by our tests."], "caution": "Some of these results are doubtful; see the notes after them.", "values": {"host_band_gap_eV": 4.63, "stable_charges": [2, 0, -2], "further_charges_may_be_stable": true, "transition_levels": [{"charges": "+2/0", "above_valence_band_eV": 2.9, "below_conduction_band_eV": 1.73}, {"charges": "0/-2", "above_valence_band_eV": 4.13, "below_conduction_band_eV": 0.49}], "formation_energy_with_fermi_level_at_valence_band_top_eV": {"+2": -3.99, "+1": -1.01, "0": 1.8, "-1": 5.94, "-2": 10.07}, "formation_energy_with_fermi_level_in_mid_gap_eV": 0.64, "growth_for_these_energies": {"favours_the_defect": "most", "chemical_potentials_from_elements_at_0_K_eV": {"O": -2.79}, "in_equilibrium_with": ["elemental Ge", "solid CaGeO₃ from the Materials Project"]}, "opposite_growth": {"chemical_potentials_from_elements_at_0_K_eV": {"O": -1.1}, "in_equilibrium_with": ["O₂ gas at 1000 K and 1 bar"], "adds_to_formation_energy_eV": 1.69}, "capture_of_a_carrier": {"charge_before": 0, "captures": "hole", "zero_phonon_line_eV": 2.81, "relaxation_energy_eV": 1.44, "mean_phonon_energy_meV": 50, "huang_rhys_factor": 28.8, "classical_barrier_to_nonradiative_capture_eV": 0.33, "emission_peak_if_radiative_eV": 1.37, "emission_width_at_300_K_eV": 0.73}}, "structure": {"cell": {"a": 6.558, "b": 8.786, "c": 6.887, "beta": 113.21}, "sites": [["Ca", "4e", 0, 0.3291, 0.25], ["Ge", "4a", 0, 0, 0], ["Ge", "4e", 0, 0.685, 0.25], ["O", "4e", 0, 0.0689, 0.25], ["O", "8f", 0.1055, 0.202, 0.6017], ["O", "8f", 0.1934, 0.44, 0.9267]], "relaxed_in": "r²SCAN", "starting_structure": "a calculated one from the Materials Project"}, "ground_state": {"method": "r²SCAN", "program": "our DFT code", "energy_above_hull_meV_per_atom": 0, "magnetic_order": "none"}, "notes_on_the_results": {"notes": ["Charges from +2 to −2 were calculated, in a supercell of 80 atoms whose images lie 9.8 Å apart. There, at one mean-value k-point, away from Γ, VASP relaxed 15 defect structures with PBEsol, and then, with r²SCAN, the best at each charge that the defect held. A relaxation stops, often at its first step in the second functional, once it is predicted to gain under 4 meV more in the first or 8 meV in the second, and that gain is counted. One that runs out of steps may have up to 50 meV left. The size correction (after Kumagai and Oba) uses a static permittivity of 10.7 to 12.2 by axis. Of three sites it is on the one that is lowest at a charge of +2, by 0.02 and 1.13 eV in PBEsol. Its other charges were started only there, and on another site its levels may differ.", "Aligned by the mean electrostatic potential, HSE06's valence-band top lies 0.84 eV below r²SCAN's, and its conduction-band bottom 0.33 eV above r²SCAN's, whose gap is 3.46 eV with the supercell's settings. Unless it is said below, a deep level stays put while those edges move, so its depth changes by that edge's shift.", "The level (+2/0) takes more than one electron at once, but there the charge +1 lies 0.08 eV higher, so near that a negative U isn't shown. The level (0/−2) takes more than one electron at once, but there the charge −1 lies 0.00 eV higher, so near that a negative U isn't shown.", "At a charge of +2, its 2 nearest Ge (at first 1.82 Å away) move about 0.3 Å outwards. At a charge of 0, its 2 nearest Ge (at first 1.82 Å away) move about 0.15 Å inwards. At a charge of −2, its 2 nearest Ge (at first 1.82 Å away) move about 0.1 Å inwards.", "At a charge of 0 the defect can capture a hole from the valence-band top, which frees 2.81 eV. The atoms then move, by 3.9 amu^½ Å in mass-weighted distance, and give 1.44 eV to phonons, so the emission peaks at 1.37 eV. Of that relaxation, 0.36 eV is the correction for the cell's size, mostly for the ions' polarisation beyond it. The motion and its forces are only those within the cell. By the forces that set off that motion, the phonons' mean energy is 50 meV, and so the Huang–Rhys factor is 29. That makes the band 0.63 eV wide at half its height in the cold, and 0.73 eV at 300 K. The two states' parabolas cross 0.33 eV up, which is the classical barrier to capture without light. Any error in HSE06's gap passes into these energies. This capture is at the level (+1/0), 2.81 eV above the valence-band top and 1.81 eV below the conduction-band bottom. That isn't among the levels above, since the state at a charge of +1 misses being stable by 0.08 eV where it comes nearest. In that state, with one unpaired electron and 38% of the atoms' spin on two Ge, its 2 nearest Ge (at first 1.82 Å away) move about 0.1 Å outwards. Stiff modes rule the phonons' mean energy, so the Huang–Rhys factor is a lower bound. The hole is taken from its band's edge, though by this method it first traps itself in this crystal, by 0.87 eV, which would lower the zero-phonon line by as much. In our tests in GaN, this method's emission peaks were 0.15 to 0.9 eV too low.", "A separate search, for the crystal's neutral vacancies, which our DFT code relaxed from a learned potential's guesses, found this defect lower, with a formation energy at the valence-band top of 1.12 eV at a charge of 0, though perhaps on another site. So a stable charge or a level may be missing or wrong here.", "O₂ is taken as no richer than at 1000 K and 1 bar, and all else is at 0 K. With the Fermi level less than 2.00 eV above the valence-band top its energy is below zero, so it would form until it had pushed the Fermi level back.", "HSE06 often makes so wide a gap too narrow, by a few tenths of an eV or, in the widest, by over 2 eV, so levels may lie further from one edge or both than is given, and one just inside the true gap may be missed. The edges' error also passes into the formation energies of charged states, and of those with a shallow or localised carrier.", "Another form of this crystal is 2 meV per atom lower, so this one may be unstable to a distortion that this supercell can't hold."]}, "run_times": {"this_property": ["Our DFT code, r²SCAN single point (16 atoms, 48 k-points): 11 s on 4 vCPUs (Intel Xeon).", "Our DFT code, HSE06 single point with band energies (16 atoms, 30 k-points, bands at 1 k-point): 35 s on 16 vCPUs (Intel Xeon).", "Our DFT code, r²SCAN single point with band energies (16 atoms, 135 k-points, bands at 4 k-points): 22 s on 4 vCPUs (Intel Xeon).", "Our DFT code, r²SCAN DFPT Γ-point phonons, permittivity and Born charges with their ground state (16 atoms, 48 k-points, further k-points of its own for the field's response): 35 s on 16 vCPUs (AMD EPYC).", "pydefect, finite-size charge corrections, 18 runs: 2 to 5 s each on 4 vCPUs (AMD EPYC), summing to 56 s.", "Its runs, timed or not, include those on the perfect crystal, and any on an element, but not those behind its hull of competing phases."]}}